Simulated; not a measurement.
{"formula": "Mg8AgIn2", "space_group": "P4/mmm", "property": "orbital make-up of the electronic states", "method": {"name": "r²SCAN, with Löwdin's projections of the states", "program": "our DFT code", "known_error": "In our tests on 61 crystals, our DFT code and VASP agreed within 0.05 eV on a centre and 1 point on a share nine times in ten, but another choice of orbitals often changes a share by 10 to 60% of itself, and typically moves a centre by 0.1 eV, or by 0.3 for an early metal's d and 0.7 for a metal's p."}, "notes": ["Our DFT code projects the states on free atoms' orbitals, made orthogonal by Löwdin's method, and our own script averages over energy, so counts and shares are approximate.", "A shell's centre is the mean energy of the middle 80% of its filled states, over all its element's atoms, and its marks are the means around their 10% and 90% points. Its count includes its share of the bonds, so a formally empty shell has one too.", "Energies are from the Fermi level, and states are counted down to −12 eV, or −17 for In 5s and In 5p. A shell may have gaps between its marks, so its centre is a mean and needn't be a level. Weight in a distant band can pull a mark far out, and the centre too.", "Densities of states are of both spins, and are converged to about 5%, except beside narrow peaks and in dips. Those at the Fermi level are averaged over about 0.1 eV, so beside a steep edge they take in its tail.", "These states are calculated without spin–orbit coupling, which would split In 5p."], "caution": "Some of these results are doubtful; see the notes after them.", "values": {"filled_shells": {"Ag 4d": {"electrons_per_atom": 9.9, "centre_eV": -5.63, "lower_mark_eV": -5.9, "upper_mark_eV": -5.3}, "In 5s": {"electrons_per_atom": 1.7, "centre_eV": -5.6, "lower_mark_eV": -7.7, "upper_mark_eV": -2.0}, "In 5p": {"electrons_per_atom": 3.6, "centre_eV": -2.52, "lower_mark_eV": -5.2, "upper_mark_eV": -0.5}}, "states_at_the_fermi_level_per_eV_per_atom": 0.33, "mean_states_per_eV_per_atom_in_ranges_from_the_fermi_level": {"−1.5 to 0 eV": 0.37, "−0.3 to 0 eV": 0.35, "0 to 0.3 eV": 0.31, "0 to 1.5 eV": 0.38}, "shares_at_the_fermi_level_percent": {"In 5p": 31, "In 5s": 3, "Ag 4d": 1, "the rest": 65}, "states_at_the_fermi_level_per_eV_per_atom_of_its_element": {"Ag 4d": 0.027, "In 5s": 0.048, "In 5p": 0.57}}, "structure": {"cell": {"a": 4.581, "c": 11.716}, "sites": [["Mg", "2e", 0, 0.5, 0.5], ["Mg", "2g", 0, 0, 0.3188], ["Mg", "4i", 0, 0.5, 0.1343], ["Ag", "1c", 0.5, 0.5, 0], ["In", "2h", 0.5, 0.5, 0.3155]], "relaxed_in": "r²SCAN", "starting_structure": "a calculated one from the Alexandria database"}, "ground_state": {"method": "r²SCAN", "program": "our DFT code", "energy_above_hull_meV_per_atom": 47, "magnetic_order": "none"}, "notes_on_the_results": {"notes": ["Within 1.5 eV of the Fermi level the density of states, per eV and atom and averaged over about 0.1 eV, is highest (0.46) at +1.25 eV. Within 1.5 eV of the Fermi level it is lowest (0.31) at +0.15 eV.", "The rest of the states lies in shells that aren't named, such as most elements' outer s, or in no orbital, as between the atoms. At the Fermi level it is so large that the named shells are a poor description. Most metals' empty p shells aren't projected on, so their neighbours' counts and shares take in part of that weight."]}, "run_times": {"this_property": ["Our DFT code, r²SCAN single point with density of states (11 atoms, 192 k-points, 1,176-point k-mesh for the density of states): 17 s on 16 vCPUs (AMD EPYC)."]}}